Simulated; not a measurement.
{"formula": "TiNi2Pt8", "space_group": "C2/m", "property": "relaxed structure and formation energy", "method": {"name": "r²SCAN", "program": "our DFT code", "known_error": "On magnetic metals in our tests, it missed measured formation enthalpies by 0.08 eV per atom and volumes by 2% on average. Its competing phases and elements may have used any of our builds. Put on one zero, their energies agreed within 0.13 meV per atom in nine of ten, but about one magnetic run in fifty ended in another state."}, "notes": ["A learned potential took the relaxation's first steps, and DFT finished it. No distortion of lower symmetry was looked for, except any that an order of spins or orbitals brings, so the crystal may be unstable against one.", "The values with spin–orbit coupling rest on a further run, with no atom moved and the spins started along c. All the others leave it out. In our tests on six compounds, our DFT code and VASP differed by 0.01 eV per atom on average in the coupling's effect on the formation energy.", "The hull is built from a list of measured and predicted phases of these elements, in the same method. Most of those were relaxed by a learned potential and then loosely by DFT, which in a few left the potential's cell as it was.", "In our tests the cohesive energies of 22 transition metals missed by 0.4 eV per atom on average, and a compound carries its elements' errors in proportion.", "The states at the Fermi level are averaged over about 0.1 eV.", "A label such as Pt1 counts that element's sites, in the structure's order.", "The formation energy is relative to ω-Ti (lower in r²SCAN than its usual form), ferromagnetic fcc Ni and fcc Pt.", "Our list of phases has no other structure of this formula, so none was compared.", "r²SCAN can give a metal moments that are too large, or that the real one lacks, and can choose the wrong order."], "structure": {"cell": {"a": 13.863, "b": 3.904, "c": 6.154, "beta": 106.48}, "sites": [["Ti", "2a", 0, 0, 0], ["Ni", "4i", 0.2764, 0, 0.3662], ["Pt", "4i", 0.0985, 0, 0.4496], ["Pt", "4i", 0.1818, 0, 0.9192], ["Pt", "4i", 0.3628, 0, 0.8126], ["Pt", "4i", 0.4528, 0, 0.2735]], "relaxed_in": "r²SCAN", "before_relaxation": {"source": "a calculated one from the Alexandria database", "space_group": "C2/m", "cell": {"a": 13.993, "b": 3.926, "c": 6.199, "beta": 106.37}, "sites": [["Ti", "2a", 0, 0, 0], ["Ni", "4i", 0.2757, 0, 0.3683], ["Pt", "4i", 0.0975, 0, 0.4491], ["Pt", "4i", 0.1817, 0, 0.9168], ["Pt", "4i", 0.3629, 0, 0.8138], ["Pt", "4i", 0.4537, 0, 0.2719]]}}, "values": {"formation_energy_eV_per_atom": -0.374, "energy_above_hull_meV_per_atom": 49, "cohesive_energy_eV_per_atom": 5.78, "band_gap_eV": 0.0, "states_at_fermi_level_per_eV_per_atom": 0.9, "unenhanced_sommerfeld_coefficient_mJ_per_K2_per_mol_of_atoms": 2.12, "density_g_per_cm3": 17.95, "volume_Å3_per_atom": 14.52, "magnetic_order": "ferromagnetic", "kind_of_order_is_decided_in_this_method": true, "net_moment_μB_per_formula_unit": 2.8, "formation_energy_with_spin_orbit_eV_per_atom": -0.36, "band_gap_with_spin_orbit_eV": 0.0, "states_at_fermi_level_with_spin_orbit_per_eV_per_atom": 0.91, "dimensions_of_bonding": 3, "is_polar": false, "nearest_neighbours_Å": {"Ni–Pt": 2.64, "Ti–Pt": 2.7}, "neighbours": {"Ti": "12 Pt at 2.70 to 2.77 Å [cuboctahedron]", "Ni": "10 Pt at 2.64 to 2.79 Å and 2 Ni at 2.78 Å [cuboctahedron]", "Pt1": "3 Ni (2 at 2.64 and 1 at 2.66 Å), 8 Pt at 2.68 to 2.97 Å and 1 Ti at 2.72 Å [cuboctahedron]", "Pt2": "3 Ni (1 at 2.69 and 2 at 2.79 Å), 8 Pt at 2.70 to 2.79 Å and 1 Ti at 2.70 Å [cuboctahedron]", "Pt3": "3 Ni (1 at 2.67 and 2 at 2.75 Å), 7 Pt at 2.68 to 2.77 Å and 2 Ti at 2.74 Å [cuboctahedron]", "Pt4": "1 Ni at 2.67 Å, 9 Pt at 2.72 to 2.81 Å and 2 Ti at 2.77 Å [cuboctahedron]"}, "shortest_distances_of_other_pairs_Å": {"Ti–Ni": 3.85, "Ti–Ti": 3.9}, "lowest_mixture_of_other_formulas": [{"formula": "TiNiPt6", "space_group": "P4/mmm", "share_of_atoms": 0.485, "formation_energy_eV_per_atom": -0.533, "structure_is_from": "Alexandria"}, {"formula": "TiPt8", "space_group": "I4/mmm", "share_of_atoms": 0.273, "formation_energy_eV_per_atom": -0.487, "structure_is_from": "the Materials Project"}, {"formula": "NiPt", "space_group": "P4/mmm", "share_of_atoms": 0.242, "formation_energy_eV_per_atom": -0.132, "structure_is_from": "the Materials Project"}], "energy_above_that_mixture_meV_per_atom": 49}, "run_times": {"relaxation_and_ground_state": ["The learned potential PET-OMat, first guess at the structure, which DFT may not use (11 atoms): 9 s on 4 vCPUs (Intel Xeon).", "Our DFT code, r²SCAN single point, 2 runs (11 atoms): 17 s (225 k-points, light settings) and 29 s (72 k-points, spin-polarised) on 4 vCPUs (Intel Xeon).", "Our DFT code, r²SCAN single point, 21 runs (spin-polarised): from 12 s (11 atoms, 288 k-points, light settings) to 3.0 min (44 atoms, 160 k-points) on 16 vCPUs, summing to 14 min.", "Our DFT code, r²SCAN relaxation, 2 runs (spin-polarised): 53 s (11 atoms, 240 k-points, 5 steps) and 63 s (22 atoms, 120 k-points, 4 steps) on 16 vCPUs.", "Our DFT code, r²SCAN single point with band energies (11 atoms, 640 k-points, bands at 404 k-points, spin-polarised): 2.9 min on 16 vCPUs (Intel Xeon).", "Our DFT code, r²SCAN single point with density of states (11 atoms, 135 k-points, 1,080-point k-mesh for the density of states, spin-polarised): 55 s on 16 vCPUs (Intel Xeon).", "Our DFT code, r²SCAN+SOC single point with density of states (11 atoms, 135 k-points, 1,080-point k-mesh for the density of states): 1.9 min on 16 vCPUs (AMD EPYC).", "Together these used 5.7 vCPU-hours."]}}